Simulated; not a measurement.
{"formula": "Ba3AlAs3", "space_group": "Cmce", "property": "electric field gradients and quadrupole couplings", "method": {"name": "r²SCAN+rVV10", "program": "dft", "known_error": "In our tests on 74 crystals, 83 quadrupole couplings of various elements lay typically 10% from the measured ones, and within 25% four times in five, though small ones can be far off."}, "notes": ["The gradients are for atoms at rest. Vzz is the tensor's principal value of largest size. A coupling is the size of eQVzz/h, for the isotope's tabulated quadrupole moment Q (Stone, IAEA, INDC(NDS)-0833, 2021). A site's number counts its element's sites in the structure's order."], "caution": "The crystal's structure or ground state is in some doubt; see the notes after the results.", "values": {"sites": {"Ba1": {"Vzz_1e21_V_per_m2": 6.85, "asymmetry": 0.36, "isotope": "137Ba", "quadrupole_coupling_size_MHz": 39.1, "highest_NQR_line_MHz": 19.9}, "Ba2": {"Vzz_1e21_V_per_m2": 5.1, "asymmetry": 0.77, "isotope": "137Ba", "quadrupole_coupling_size_MHz": 29.1, "highest_NQR_line_MHz": 15.9}, "Al": {"Vzz_1e21_V_per_m2": 0.47, "asymmetry": 0.76, "isotope": "27Al", "quadrupole_coupling_size_MHz": 1.68, "highest_NQR_line_MHz": 0.463}, "As1": {"Vzz_1e21_V_per_m2": -7.3, "asymmetry": 0.75, "Vzz_axis": "at 88° to its shortest bond (to Al)", "isotope": "75As", "quadrupole_coupling_size_MHz": 54.9, "highest_NQR_line_MHz": 29.9}, "As2": {"Vzz_1e21_V_per_m2": 9.3, "asymmetry": 0.46, "Vzz_axis": "towards a neighbouring Al", "isotope": "75As", "quadrupole_coupling_size_MHz": 69.9, "highest_NQR_line_MHz": 36.2}}}, "structure": {"cell": {"a": 19.843, "b": 6.876, "c": 13.301}, "sites": [["Ba", "8f", 0, 0.1682, 0.1538], ["Ba", "16g", 0.1756, 0.1862, 0.87], ["Al", "8d", 0.4173, 0, 0], ["As", "8f", 0, 0.2043, 0.4046], ["As", "16g", 0.1564, 0.19, 0.6181]], "relaxed_in": "r²SCAN+rVV10", "starting_structure": "a measured one from the Crystallography Open Database"}, "ground_state": {"method": "r²SCAN+rVV10", "program": "dft", "energy_above_hull_meV_per_atom": 0, "magnetic_order": "none"}, "notes_on_the_results": {"notes": ["By Löwdin's projections, As1's p orbital along the axis of Vzz holds 1.44 electrons, and the two across it 1.27 each on average; As2's p orbital along the axis of Vzz holds 1.21 electrons, and the two across it 1.41 each on average. These counts move charge from anions to cations, so they compare only between sites with like neighbours, and to about 0.03 electron. In our tests an imbalance of under 0.2 electron followed the gradient poorly.", "The remaining notes are on the crystal's structure and ground state.", "Learned potentials relaxed some other structures of this formula and put them higher, and DFT didn't calculate them, so one may still be lower.", "At its size, the gap in r²SCAN+rVV10 is typically 20 to 40% too narrow, by our tests, and can be under half the real one."]}, "run_times": {"this_property": ["r²SCAN+rVV10 single point with electric field gradients (28 atoms, 48 k-points): 23 s on 16 vCPUs (AMD EPYC).", "r²SCAN+rVV10 single point (28 atoms, 48 k-points): 35 s on 16 vCPUs (AMD EPYC).", "Together these used 15 vCPU-minutes."]}}